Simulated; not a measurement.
{"material": "amorphous HfO₂", "nominal_atomic_percent": {"Hf": 33.33, "O": 66.67}, "how_its_cells_were_made": "The learned potential PET-MAD-S 1.6 cooled 6 melts of about 99 atoms (starting temperature 4300 to 4500 K) at 95 to 99 K/ps, with its pressure corrected to DFT's, to 45% of their starting temperature, and then to 300 K in a few ps. VASP, in r²SCAN+rVV10 without spin, then relaxed each glass's atoms and volume at 0 K. Springs kept the hot anions from pairing. So fast a quench leaves more disorder than a real glass has, and the composition may really crystallise or unmix.", "cell": "Number 4 of 6. One cell's values scatter about the glass's.", "atoms_in_the_cell": {"Hf": 33, "O": 66}, "structure": {"method": "A learned potential's quench, last relaxed in r²SCAN+rVV10 by our DFT code.", "cubic_cell_side_angstrom": 10.532, "positions_angstrom": {"Hf": [[1.96, 6.31, 0.79], [6.0, 2.3, 6.87], [0.59, 9.87, 7.29], [6.59, 2.81, 10.35], [4.52, 7.83, 9.66], [5.48, 9.06, 6.9], [8.1, 10.53, 5.17], [8.26, 7.31, 5.27], [2.87, 2.77, 1.8], [2.53, 6.67, 7.08], [3.81, 4.14, 5.32], [3.75, 1.07, 9.04], [5.75, 2.07, 2.95], [0.91, 5.9, 3.76], [3.78, 7.87, 4.04], [10.18, 4.0, 0.78], [8.77, 1.03, 2.3], [7.55, 5.83, 0.57], [3.13, 9.88, 1.37], [0.27, 2.77, 4.47], [1.49, 3.49, 7.55], [6.86, 5.63, 7.39], [8.96, 2.31, 7.94], [3.21, 0.77, 4.76], [8.16, 4.4, 3.5], [4.84, 5.59, 2.07], [4.08, 4.56, 9.28], [0.76, 1.03, 10.17], [9.91, 8.7, 1.05], [0.53, 9.03, 4.19], [9.98, 6.68, 8.57], [6.62, 8.69, 2.3], [7.82, 9.87, 9.29]], "O": [[9.53, 0.54, 0.49], [7.53, 5.54, 4.98], [1.89, 2.06, 3.56], [2.95, 6.42, 2.78], [10.0, 4.59, 4.42], [3.93, 1.02, 2.81], [2.87, 6.3, 9.34], [3.76, 8.22, 7.72], [4.94, 1.93, 5.06], [8.33, 3.82, 10.5], [0.23, 5.76, 10.28], [4.7, 9.11, 2.42], [2.78, 1.15, 0.43], [1.89, 0.45, 8.44], [7.23, 1.99, 1.5], [2.72, 2.41, 6.15], [7.17, 2.86, 4.08], [9.4, 8.49, 9.57], [5.73, 7.06, 0.74], [6.39, 7.36, 6.38], [3.12, 7.95, 0.64], [0.97, 2.5, 0.97], [7.34, 9.8, 0.72], [6.63, 4.79, 2.22], [8.2, 7.56, 1.53], [7.38, 8.76, 4.24], [3.19, 4.7, 7.33], [4.32, 9.52, 5.22], [9.95, 7.24, 4.18], [4.89, 0.55, 7.43], [1.2, 4.72, 2.09], [5.49, 6.96, 3.38], [9.68, 9.68, 2.78], [2.65, 2.96, 9.13], [7.41, 1.34, 9.08], [1.5, 10.38, 5.59], [9.61, 1.08, 4.33], [7.51, 3.68, 7.88], [1.81, 4.51, 4.97], [1.16, 9.74, 0.54], [4.23, 3.86, 3.25], [8.85, 6.54, 6.99], [5.55, 4.2, 6.4], [2.32, 9.49, 3.3], [4.25, 9.92, 10.07], [0.8, 5.42, 7.59], [9.73, 0.35, 8.34], [6.2, 8.75, 8.89], [1.77, 7.52, 5.03], [9.11, 5.31, 1.87], [9.59, 2.87, 2.59], [5.12, 2.7, 8.78], [7.82, 1.66, 6.32], [0.66, 7.46, 1.97], [10.45, 2.62, 6.5], [5.25, 6.1, 8.48], [0.0, 2.9, 9.12], [8.03, 6.13, 9.19], [9.69, 9.29, 5.79], [3.34, 4.7, 0.74], [4.87, 2.52, 1.03], [3.84, 6.28, 5.48], [0.92, 7.99, 7.78], [7.38, 9.81, 6.93], [5.82, 4.68, 10.41], [7.02, 0.36, 3.34]]}}, "density": {"method": "The volume that VASP's r²SCAN+rVV10 gave after the learned potential's quench.", "known_error": "It was 4% from the measured density (root mean square) in 45 oxide glasses and dense films.", "g_per_cm3": 9.87}, "thermal_conductivity": {"method": "Calculated by the harmonic theory of Allen and Feldman, in r²SCAN+rVV10 without spin, by our plane-wave PAW DFT code. That relaxed the cell's atoms again at its volume, to 0.003 eV/Å, and found its force constants by perturbation theory, at 500 eV and Γ. They were interpolated to 4×4×4 wavevectors, with the long-ranged forces of the Born charges. A mode's diffusivity sums its couplings to the others by the heat flux, and we gave that sum's delta function a Gaussian's standard deviation of 1.1 meV, which is four spacings of the lower half of the modes. The modes have Bose–Einstein statistics, and the structure is frozen at every temperature. Anharmonicity, the long free paths of sound waves, any electrons' heat and a film's interfaces are left out.", "known_error": "It usually reads low, and it failed its check on films. For about 55 bulk oxide glasses at room temperature, it gave a median 0.8 of the measured value, and 0.65 to 1.1 for eight in ten. About a quarter of those were measured as diffusivities, which we multiplied by our own heat capacities. For 19 oxide and nitride films the median was 0.8 too, but that range was 0.5 to 1.6, and it predicted the changes between one laboratory's films no better than assuming none. In–Zn and In–Ga–Zn oxides read 0.45 to 0.75, and no oxide of Hf or Zr could be checked. Other temperatures are nearly unchecked, and the cold values can be much lower still, as Si₃N₄'s was at 100 K.", "at_300_k_w_per_m_k": 0.915, "along_x_y_and_z_at_300_k_w_per_m_k": [1.0, 0.874, 0.87], "by_temperature_w_per_m_k": {"100 K": 0.452, "150 K": 0.623, "200 K": 0.752, "250 K": 0.847, "300 K": 0.915, "400 K": 0.999, "500 K": 1.05, "600 K": 1.07}}, "dielectric_response": {"method": "Perturbation theory in r²SCAN+rVV10 by our DFT code, on a shifted 2×2×2 mesh, with the ions' part from the harmonic modes at Γ. One soft mode can dominate that part in a cell.", "known_error": "These weren't themselves checked against measurements. In 356 oxide cells both constants were a median 2% above those of a method in VASP, whose static constant erred by about 25% against measured oxides. That one was 1.6 to 1.8 times too high for five of nine films with much La or Zr, and only 0.4 to 0.6 of the four highest measured constants, those of Nb₂O₅, SrTa₂O₆, LaLuO₃ and a bismuth borate.", "electronic_dielectric_constant": 4.57, "static_dielectric_constant": 22.1, "mean_born_charges_e": {"Hf": 5.08, "O": -2.54}}, "run_times": ["r²SCAN+rVV10 relaxation, perturbation theory with a field and Allen–Feldman sums in our DFT code (99 atoms): 850 s on 16 vCPUs (AMD EPYC)."]}